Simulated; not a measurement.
{"formula": "TlCrH2Cl8", "space_group": "P-1", "property": "Bader charges", "method": {"name": "r²SCAN+U+rVV10 (U = 1 eV on Cr), with Bader's analysis of the density", "program": "our DFT code", "known_error": "In our tests on over 100 crystals, our DFT code's and VASP's mean charges of an element differed by 0.01 e in the median, and by about 0.3 e at most, in perchlorates, where our DFT code's match a calculation with all the electrons."}, "notes": ["Sites are numbered by element in the order of the structure's list, and are given only where an element's atoms differ by 0.05 e or more.", "A Bader charge is not an oxidation state: in a salt it's usually smaller, and in an alloy it also counts how the atoms share the space.", "Our own script averages the atoms' charges, and gives any maximum of the density on a bond between two like atoms of a non-metal or metalloid to those atoms.", "The values leave out spin–orbit coupling.", "The remaining notes are on the crystal's structure and ground state.", "In our tests on five chlorides and bromides, the gap in r²SCAN with a U was up to 1.5 eV too narrow.", "r²SCAN+U+rVV10 can choose the wrong magnetic order, or give one to a crystal that really has none."], "values": {"mean_charges_e": {"Tl": 1.39, "Cr": 1.66, "H": 0.42, "Cl": -0.49}, "charges_of_unlike_sites_e": {"Cl1": -0.53, "Cl2": -0.52, "Cl3": -0.44, "Cl4": -0.46}, "mean_basin_volumes_Å3": {"Tl": 17.9, "Cr": 9.1, "H": 2.6, "Cl": 29.5}}, "structure": {"cell": {"a": 5.939, "b": 6.25, "c": 7.281, "alpha": 89.74, "beta": 89.97, "gamma": 91.8}, "sites": [["Tl", "1a", 0, 0, 0], ["Cr", "1b", 0, 0, 0.5], ["H", "2i", 0.2587, 0.3184, 0.7281], ["Cl", "2i", 0.2073, 0.8201, 0.7235], ["Cl", "2i", 0.2384, 0.8595, 0.277], ["Cl", "2i", 0.2467, 0.3075, 0.529], ["Cl", "2i", 0.2688, 0.3241, 0.9626]], "relaxed_in": "r²SCAN+U+rVV10 (U = 1 eV on Cr)", "starting_structure": "a calculated one from the Alexandria database"}, "ground_state": {"method": "r²SCAN+U+rVV10", "program": "our DFT code", "energy_above_hull_meV_per_atom": 39, "magnetic_order": "antiferromagnetic"}, "run_times": {"this_property": ["Our DFT code, r²SCAN+U+rVV10 single point with Bader charges (24 atoms, 72 k-points, spin-polarised): 69 s on 16 vCPUs (Intel Xeon)."]}}